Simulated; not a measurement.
{"formula": "LaAu4In5", "space_group": "C2/m", "property": "plasma frequency and Fermi velocity", "method": {"name": "r²SCAN", "program": "The DFT code and BoltzTraP2 26.3.1", "known_error": "In our tests on 28 metals, its plasma frequencies missed the measured ones by 13% in the median and were mostly too high, most of all in the magnets Fe and FeSn, at 1.7 and 2.6 times the measured."}, "notes": ["BoltzTraP2 interpolated the bands from 1690 irreducible k-points. The sums over the Fermi surface are at 300 K, without spin–orbit coupling. The plasma frequency is Drude's, unscreened. All electrons are taken to have one mean free path λ, which isn't calculated. Correlations that make electrons heavier are left out."], "structure": {"cell": {"a": 15.182, "b": 4.621, "c": 7.254, "beta": 103.18}, "sites": [["La", "2a", 0, 0, 0], ["Au", "4i", 0.2008, 0, 0.2438], ["Au", "4i", 0.461, 0, 0.2834], ["In", "2c", 0, 0, 0.5], ["In", "4i", 0.3166, 0, 0.9895], ["In", "4i", 0.3437, 0, 0.5663]], "relaxed_in": "r²SCAN", "starting_structure": "a calculated one from the Alexandria database"}, "values": {"plasma_frequency_eV": 4.6, "rms_fermi_velocity_1e5_m_per_s": 6.88, "resistivity_times_mean_free_path_1e-16_ohm_m2": 17.2, "lowest_plasma_frequency_eV": 3.48, "highest_plasma_frequency_eV": 5.73, "resistivity_times_mean_free_path_along_best_axis_1e-16_ohm_m2": 11.6, "resistivity_times_mean_free_path_along_worst_axis_1e-16_ohm_m2": 27.0}, "ground_state": {"method": "r²SCAN", "program": "dft", "energy_above_hull_meV_per_atom": 75, "magnetic_order": "none"}, "notes_on_the_results": {"notes": ["The plasma frequency is 5.73 eV along b, 4.32 at 26° from [10−1] and 3.48 at 13° from [101], with a root mean square of 4.60. On their own k-mesh, these sums have 0.42 states per eV and atom at the Fermi level.", "The resistivity times λ is 11.6 × 10⁻¹⁶ Ω m² along b, 19.3 at 25° from c and 27.0 at 11° from [101], with a harmonic mean of 17.2."]}, "run_times": {"this_property": ["r²SCAN single point with band energies, 8 runs (10 atoms, 200 k-points): from 12 s (bands at 82 k-points) to 39 s (bands at 845 k-points) on 16 vCPUs (AMD EPYC), summing to 3.0 min.", "BoltzTraP2, band interpolation and Boltzmann transport, 4 runs (10 atoms, 7 bands): from 3 s (82 irreducible k-points) to 20 s (1,690 irreducible k-points) on 4 vCPUs (AMD EPYC), summing to 38 s.", "Together these used 51 vCPU-minutes."]}}